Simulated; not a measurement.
{"formula": "Sc3Ni8In", "space_group": "R3m", "property": "optical response and colour of a metal", "method": {"name": "r²SCAN", "program": "dft", "known_error": "In our tests on 21 metals, its reflectance near 633 nm missed the measured one by 4 percentage points in the median, but by 19 to 28 in copper, TiN and AuAl₂, and in an earlier test by 38 in VN."}, "notes": ["The spectrum is that of independent particles, without local fields or spin–orbit coupling. The free electrons' damping isn't calculated, but taken as 0.1 eV. The transitions between bands are smeared by 0.1 eV, and their lifetimes, which would smooth peaks and dips, are left out.", "A reflectance is a flat surface's at normal incidence, and the colour is that of its mirror reflection in daylight. They and ε are means over polarisations. The film is free-standing and has that mean ε, and the sunlight is AM1.5G. The sphere is far smaller than the wavelength, and a value for a range is a mean over photon energy.", "The lowest plasmon is taken as the first energy at which ε₁ rises through zero with an ε₂ under 2, or under 5 if that zero is sharp. The strongest peak of energy loss can lie far higher. Over 8 eV ε₁ often grazes zero, so the plasmon can be many eV wide, and another zero could have counted. Its energy hasn't been tested against measurement."], "values": {"unscreened_plasma_energy_of_free_electrons_eV": 2.92, "least_unscreened_plasma_energy_over_polarisations_eV": 2.66, "polarisation_of_plasmon_and_onset": "across c", "lowest_plasmon_eV": 11.8, "interband_onset_eV": null, "reflectance_percent": {"450 nm": 54, "550 nm": 56, "633 nm": 62, "650 nm": 64}, "permittivity_at_633_nm": {"ε1": -8.0, "ε2": 18}, "interband_ε2": {"0.5 eV": 93, "0.75 eV": 47, "1 eV": 43, "1.25 eV": 45, "1.5 eV": 36, "2 eV": 18, "3 eV": 12, "5 eV": 7.9}, "plasmonic_quality_−ε1/ε2_at_633_nm": 0.44, "colour_CIELAB": {"L*": 80, "a*": 3, "b*": 3, "C*": 4}, "sunlight_absorbed_by_an_opaque_piece_percent": 37, "daylight_through_a_10_nm_film_percent": 25, "width_of_hyperbolic_range_eV": 0.0, "absorption_of_a_small_sphere_in_water_um2_per_um3": {"400 to 700 nm": 17, "700 to 1350 nm": 3.7}, "mean_interband_ε2_from_800_to_2500_nm": 48}, "structure": {"cell": {"a": 4.836, "c": 23.757}, "sites": [["Sc", "3a", 0, 0, 0], ["Sc", "3a", 0, 0, 0.1263], ["Sc", "3a", 0, 0, 0.5049], ["Ni", "3a", 0, 0, 0.3145], ["Ni", "3a", 0, 0, 0.8142], ["Ni", "9b", 0.1665, 0.8335, 0.3988], ["Ni", "9b", 0.1675, 0.8325, 0.8971], ["In", "3a", 0, 0, 0.6284]], "relaxed_in": "r²SCAN", "starting_structure": "a calculated one from the Alexandria database"}, "ground_state": {"method": "r²SCAN", "program": "dft", "energy_above_hull_meV_per_atom": 0, "magnetic_order": "none"}, "notes_on_the_results": {"notes": ["The free electrons' plasma energy is 2.92 eV (3.0 across c and 2.7 along c). The plasmon is given for light polarised across c, where the crystal conducts best. That polarisation's ε₁ first rises through zero at 0.98 eV, but with an ε₂ of 44 that is too damped to count as a plasmon. The lowest zero that is sharp, or has little loss, is the plasmon at 11.80 eV.", "For light polarised across c, the ε₂ of the transitions between bands is already over 1 at 0.3 eV, the lowest energy that is looked at, so no onset is given. A clear window, in which it stays under 1 just above the plasmon, is looked for only where the plasmon lies under 5 eV.", "At 633 nm, depending on the polarisation, it reflects 61% across c and 64% along c, a contrast of 3 points.", "The absorption of a small sphere of it in water has no strong, clear peak between 0.5 and 5 eV, but rises to 67 μm² per μm³ by 5 eV. The sphere's plasmon needs ε₁ near −3.5 and a small ε₂."]}, "run_times": {"this_property": ["r²SCAN single point with independent-particle optics (12 atoms, 392 k-points, 202 bands, k·p interpolation between the k-points): 4.0 min on 4 vCPUs (AMD EPYC)."]}}